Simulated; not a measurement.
{"formula": "La2Si2O7", "space_group": "P-1", "property": "point defect", "of": {"defect": "F on O's site", "site": ["O", "2i", 0.0608, 0.9817, 0.1499]}, "method": {"name": "HSE06 supercell at one k-point, with the atoms relaxed from where r²SCAN left them after a search in PBEsol, and corrected for its size, with r²SCAN's changes of energy in a larger supercell of 176 atoms", "program": "VASP 6.6.1, with our DFT code for the band gap and the permittivities, and pydefect 0.10.1 for the correction", "known_error": "Twenty donors' levels were 0.13 eV from measured ones on average, but the eight deeper than 0.1 eV were 0.3 off and the worst 1.2; those tests had no larger supercell and no relaxation in the hybrid."}, "notes": ["The study in r²SCAN has these doubts. A charge more negative than −1 would be unusual for this defect, and isn't counted. Its last electrons may be trapped on the host's atoms beside it. Whether a charge more negative than −1 is stable isn't known, since that turns on an energy that this method can't give. The hybrid started only from its structures, so a level beside a charge of −2 isn't settled here either.", "Only the nearest neighbours are listed, so longer bonds may be left out. An element's sites are numbered in the order in which the structure lists them.", "The remaining notes are on the crystal's structure and ground state.", "The gap in r²SCAN is typically 20 to 30% too narrow, by our tests."], "caution": "Some of these results are doubtful; see the notes after them.", "structure": {"cell": {"a": 6.82, "b": 6.875, "c": 12.517, "alpha": 82.84, "beta": 88.3, "gamma": 88.88}, "sites": [["La", "2i", 0.0809, 0.3337, 0.1558], ["La", "2i", 0.2377, 0.7152, 0.3517], ["La", "2i", 0.3226, 0.2631, 0.8615], ["La", "2i", 0.3692, 0.8671, 0.6394], ["Si", "2i", 0.1625, 0.8141, 0.0885], ["Si", "2i", 0.1634, 0.1942, 0.4118], ["Si", "2i", 0.2268, 0.3956, 0.6068], ["Si", "2i", 0.4302, 0.7844, 0.8962], ["O", "2i", 0.0037, 0.3266, 0.9517], ["O", "2i", 0.0182, 0.8663, 0.6546], ["O", "2i", 0.0608, 0.9817, 0.1499], ["O", "2i", 0.0766, 0.4155, 0.7086], ["O", "2i", 0.0926, 0.2832, 0.5242], ["O", "2i", 0.2937, 0.6384, 0.8385], ["O", "2i", 0.2974, 0.3521, 0.3363], ["O", "2i", 0.2995, 0.9035, 0.9827], ["O", "2i", 0.3035, 0.5971, 0.5423], ["O", "2i", 0.3085, 0.67, 0.1655], ["O", "2i", 0.3072, 0.0053, 0.447], ["O", "2i", 0.3804, 0.3151, 0.045], ["O", "2i", 0.4026, 0.2505, 0.6531], ["O", "2i", 0.4886, 0.9621, 0.8039]], "relaxed_in": "r²SCAN", "starting_structure": "a measured one from the Crystallography Open Database"}, "values": {"host_band_gap_eV": 6.88, "stable_charges": [1, -1], "further_charges_may_be_stable": true, "transition_levels": [{"charges": "+1/-1", "above_valence_band_eV": 5.09, "below_conduction_band_eV": 1.79}]}, "ground_state": {"method": "r²SCAN", "program": "our DFT code", "energy_above_hull_meV_per_atom": 0, "magnetic_order": "none"}, "notes_on_the_results": {"notes": ["Charges from +1 to −3 were calculated, in a supercell of 88 atoms whose images lie 9.6 Å apart. There, at one mean-value k-point, away from Γ, VASP relaxed 49 defect structures with PBEsol, and then, with r²SCAN, the best at each charge that the defect held. A relaxation stops, often at its first step in the second functional, once it is predicted to gain under 4 meV more in the first or 8 meV in the second, and that gain is counted. One that runs out of steps may have up to 50 meV left. The size correction (after Kumagai and Oba) uses a static permittivity of 12.8 to 15.3 by axis. Each of three sites of O had its own search through the charges. The numbers here are for the site O3, on which the defect costs least in r²SCAN, to within 0.05 eV, at a charge of −1. Of the 14 sites that O has, only three were calculated.", "VASP then relaxed the perfect cell and five of the defect's structures in HSE06, on the same lattice. The perfect cell's atoms moved by up to 0.05 Å, which gained 0.05 eV, and the defect's structures were given the same moves beforehand. The valence-band top is the perfect cell's highest level, moved by r²SCAN's step from its k-point to the true top. The gap of 6.88 eV is HSE06's by our DFT code on r²SCAN's structure, plus the 0.04 eV by which relaxing widened it at the cell's k-point.", "With r²SCAN, VASP also relaxed the states that are stable or nearly so in a larger supercell, of 176 atoms whose images lie 13.8 Å apart, and corrected them likewise. That changed their energies by −0.02 eV at +1, −0.01 eV at 0, −0.03 eV at −1, −0.09 eV at −2 and +0.06 eV at −3. HSE06 wasn't run in that cell, and its energies at those charges are given the same changes. A still larger cell might move a level by up to as much again, either way.", "As the Fermi level rises through the gap, the defect's charge seems to go from +1 to −1, then −2, then −3. (+1/−1) lies 5.09 eV above the valence-band top and 1.79 eV below the conduction-band bottom. It takes more than one electron at once (negative U), and there the charge 0 lies 1.00 eV higher. (−1/−2) isn't settled, and came out 6.41 eV above the valence-band top and 0.47 eV below the conduction-band bottom. (−2/−3) isn't settled, and came out 6.45 eV above the valence-band top and 0.43 eV below the conduction-band bottom.", "Counting from the valence-band top, the study from r²SCAN's energies, in HSE06's gap of 6.84 eV on r²SCAN's structure, has (+1/−1) at 4.95 eV; (−1/−2) at 6.31 eV; (−2/−3) at 6.42 eV. Not all of that study's levels are settled.", "At a charge of +1, it has 1 Si at 1.64 Å, where O had 1 Si at 1.59 Å and 1 La at 2.41 Å (of which 1 La is now 2.65 Å away). At a charge of −1, it has 3 La at 2.36 to 2.71 Å, 5 O at 2.44 to 2.79 Å and 1 Si at 2.70 Å, where O had 1 Si at 1.59 Å and 1 La at 2.41 Å (of which 1 Si is now 2.94 Å away), and lies 1.8 Å off the site. At a charge of −2, with one unpaired electron and 77% of the atoms' spin on two La, it has 3 La at 2.36 to 2.49 Å, 5 O at 2.46 to 2.77 Å and 1 Si at 2.76 Å, where O had 1 Si at 1.59 Å and 1 La at 2.41 Å (of which 1 Si is now 2.94 Å away), and lies 1.8 Å off the site. At a charge of −3, it has 3 La at 2.44 to 2.56 Å, 5 O at 2.55 to 2.86 Å and 1 Si at 2.70 Å, where O had 1 Si at 1.59 Å, 1 La at 2.41 Å and 3 O at 2.66 to 2.70 Å, and lies 0.9 Å off the site, and 2 O atoms have moved 1.2 to 1.3 Å off their sites.", "The defect's own relaxation in HSE06 gained 0.02 eV at +1, 0.02 eV at 0, 0.02 eV at −1, 0.05 eV at −2 and 0.08 eV at −3.", "The following capture's numbers are only for information, and aren't settled, since one of its two states isn't counted as stable. At a charge of −2 the defect can capture a hole from the valence-band top, which frees 6.41 eV. The atoms then move, by 5.3 amu^½ Å in mass-weighted distance, and give 1.09 eV to phonons, so the emission peaks at 5.33 eV. Of that relaxation, 0.36 eV is the correction for the cell's size, mostly for the ions' polarisation beyond it. The motion and its forces are only those within the cell. By the forces that set off that motion, the phonons' mean energy is 56 meV, and so the Huang–Rhys factor is 19. That makes the band 0.58 eV wide at half its height in the cold, and 0.65 eV at 300 K. The two states' parabolas cross 6.5 eV up, which is the classical barrier to capture without light. Any error in HSE06's gap passes into these energies.", "Much of the conduction-band bottom lies on La, whose 4f levels r²SCAN misplaces, so the defect's levels are less sure than usual.", "The levels on the other sites are only for information, and are from r²SCAN's energies in the first supercell, counted from HSE06's valence-band top. On O12 it costs 0.45 eV more in mid-gap, and has (+1/−1) at 5.20 eV; (−1/−2) at 6.27 eV; (−2/−3) at 6.56 eV, though that isn't settled. On O8 it costs 1.65 eV more in mid-gap, and has (+1/−1) at 4.61 eV. On O12 the levels aren't settled, since at a charge of −3 the whole cell rearranged. Started from the same rearrangement, the perfect supercell gains nothing that matters in PBEsol, so the rearrangement is the defect's own, and reaches too far for this cell. So a lower state on another site may have been missed.", "HSE06 often makes so wide a gap too narrow, by a few tenths of an eV or, in the widest, by over 2 eV, so levels may lie further from one edge or both than is given, and one just inside the true gap may be missed."]}, "run_times": {"this_property": ["Our DFT code, r²SCAN single point (44 atoms, 16 k-points): 25 s on 4 vCPUs (Intel Xeon 6975P-C).", "Our DFT code, HSE06 single point with band energies (44 atoms, 12 k-points, bands at 8 k-points): 15 min on 16 vCPUs (AMD EPYC).", "Our DFT code, r²SCAN single point with band energies (44 atoms, 36 k-points, bands at 4 k-points): 16 s on 16 vCPUs (AMD EPYC).", "Our DFT code, r²SCAN DFPT Γ-point phonons, permittivity and Born charges with their ground state (44 atoms, 16 k-points, further k-points of its own for the field's response): 1.8 min on 16 vCPUs (AMD EPYC).", "pydefect, finite-size charge corrections, 62 runs: 2 to 4 s each on 4 vCPUs, summing to 2.5 min.", "Its runs, timed or not, include those on the perfect crystal, and the semilocal search for the defect's structures."]}}